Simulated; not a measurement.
{"material": "amorphous SiO₂/largely crystalline HfO₂ with an oxide layer of Sm", "family": "dipole layers between amorphous silica and largely crystalline hafnia", "design": {"dopant": "Sm", "codopant": null, "share": 50}, "added_cations_1e14_per_cm2": {"Sm": 7.26}, "method": "Learned potentials made this structure. NEP89 quenched the two films, and PET-MAD relaxed them, and then, with every mass set to 25 u, melted the middle of the stack at 5000 K, held it at 3200 K for 4.5 ps, cooled it to 1400 K in 9 ps and then to 100 K, and relaxed it. r²SCAN in our DFT code at 500 eV (PAW, Γ point, dipole correction) then relaxed it for up to 12 steps, towards 0.12 eV/Å. Atoms tagged 0 stayed where the potentials put them, and those tagged 2 moved as one body. The undoped stacks' and crystalline oxides' values were calculated beforehand in our DFT code, with the same PAW files. A threshold shift is the vacuum step of a blank, which is the same stack with a layer of HfO₂, less this stack's. The learned potential is poor for open 4f shells, so it melted Y in place of Sm, and only the DFT relaxation tells the two apart. There Sm is trivalent, with its 4f electrons held in the core, so their levels are left out of the gap.", "check_against_measurements": "This method missed its check: for six elements, differences between mean shifts were 0.32 V off, where 0.25 was allowed and predicting no change gives 0.44. That supports a large change's direction, and not its size. The other quantities are unchecked. No measured shift was compared for Sm.", "limits": "There is no silicon channel, gate metal or fixed charge, and the layer was put at the interface by hand. The potentials have no explicit long-range electrostatics. PET-MAD's energies favour large dipoles more than r²SCAN's do, so it probably exaggerates differences between layers. The slab's free faces can set its gap. The melt's height is fixed by an assumed volume for each oxide, which the added thickness mostly repeats.", "note": "This is one small glass. Its step scatters from glass to glass by 0.6 to 1.2 V, depending on the layer, so only the mean of many is a prediction. A state's shares are as our DFT code divides it among the atoms, and another division would give other shares.", "caution": "Some of these results are doubtful; see the notes after them.", "zero_of_the_shifts": "The blank only adds HfO₂ to HfO₂, which should shift nothing, yet its vacuum step lies 0.26 ± 0.05 V from that of the stack with no layer, for an unknown cause. So the zero of these shifts is unsure by about that much, and those from the blank were mostly more negative than the measured ones.", "threshold_shift_of_all_cells_V": {"mean": -0.612, "standard_error": 0.08, "cells": 127, "mean_from_the_stack_with_no_layer": -0.344}, "r2SCAN": {"vacuum_step_hafnia_less_silica_eV": -1.26, "slab_gap_eV": 4.292, "highest_filled_state_shares": {"Si": 0.01, "O": 0.95, "Hf": 0.03, "Sm": 0.01}, "lowest_empty_state_shares": {"Si": 0.0, "O": 0.46, "Hf": 0.5, "Sm": 0.03}, "threshold_shift_V": -0.284, "largest_force_left_eV_per_angstrom": 0.111, "dopants": {"Sm": {"effective_coordination_number": 5.43, "oxygen_bond_angstrom": 2.35, "share_of_its_oxygens_on_Si": 0.41, "share_of_its_oxygens_on_Hf": 0.71}}, "Si_O_Si_bridges": 40, "oxygens_on_one_Si": 16, "O_O_bonds": 0}, "structure_from_the_learned_potentials": {"cell_angstrom": [10.5, 10.5, 29.0], "elements": "Si O Si Si Si O O O O Si O O Si O O O O O Si O O Si O O Si Si O Si O Si O O O O Si O O Si O Si O O O Si Si O Si Si Si O Si O O O Si O O O O O O O O Si O O O O O Si O O Hf O Hf O O O O O O Hf O O O Hf Hf O Hf O O Hf Hf Hf O O Hf O Hf O O Hf Hf Hf O Hf O O O Hf O O Hf Hf Hf O O O O O O Hf O O Hf O O O O O O O O O O Hf O O Hf Hf O O O O Sm Sm Sm O O O Sm O Sm O O O O O Sm O Sm O O Sm", "tags": "00001001110001000001110011011001110110111000011011000011100110111100100022121212221221212222211121112112212222112212212112211122222111111211111111111111111111111111", "positions_angstrom": [[8.664, 9.329, 6.147], [10.185, 8.838, 6.086], [7.684, 6.596, 6.0], [7.259, 2.282, 8.426], [8.929, 8.425, 11.062], [2.057, 10.131, 6.068], [5.978, 1.662, 7.633], [0.385, 4.347, 12.392], [6.325, 0.249, 17.823], [2.86, 2.396, 8.994], [9.453, 3.037, 5.154], [3.985, 9.291, 7.544], [4.941, 5.082, 6.174], [10.246, 0.08, 9.147], [10.035, 4.465, 7.403], [1.264, 8.725, 8.132], [8.048, 9.364, 7.667], [1.68, 3.224, 8.2], [7.469, 8.053, 8.467], [10.126, 2.14, 10.816], [3.627, 7.377, 9.598], [9.314, 0.835, 10.232], [6.226, 5.941, 5.657], [8.746, 0.332, 5.537], [5.291, 4.465, 9.14], [4.17, 6.617, 10.976], [8.416, 2.32, 7.311], [5.089, 9.477, 11.622], [4.164, 3.317, 9.183], [5.539, 1.998, 6.087], [4.389, 0.881, 5.816], [2.781, 4.636, 15.354], [4.773, 7.868, 11.882], [7.868, 1.416, 9.699], [3.386, 0.126, 6.858], [2.674, 1.902, 10.542], [0.251, 4.626, 9.839], [2.026, 5.938, 6.021], [8.721, 7.649, 12.464], [3.573, 9.538, 15.644], [6.745, 3.695, 9.064], [6.88, 1.986, 5.164], [7.811, 8.13, 5.399], [4.512, 8.522, 8.845], [0.859, 4.606, 8.317], [9.066, 10.106, 11.35], [3.588, 1.64, 11.899], [1.22, 8.806, 6.511], [10.078, 3.783, 11.086], [5.273, 5.505, 10.386], [9.922, 4.499, 5.774], [8.8, 5.603, 5.378], [1.813, 5.718, 7.622], [5.887, 7.891, 8.326], [6.789, 6.849, 16.453], [6.422, 9.968, 12.368], [10.21, 8.05, 10.141], [4.932, 5.23, 7.777], [3.539, 5.602, 5.555], [1.603, 9.626, 10.779], [5.023, 9.937, 14.985], [0.9, 5.006, 5.257], [4.956, 9.63, 9.991], [0.673, 9.244, 9.543], [7.699, 8.137, 10.052], [7.896, 5.628, 16.452], [4.967, 3.49, 5.863], [1.839, 7.519, 5.768], [5.495, 5.846, 16.005], [8.409, 1.913, 5.74], [7.998, 6.759, 7.615], [3.024, 1.074, 8.101], [6.193, 5.257, 22.321], [7.305, 3.507, 22.03], [5.532, 0.945, 16.188], [10.026, 0.005, 21.833], [3.475, 0.402, 16.643], [7.635, 1.758, 23.844], [8.786, 1.682, 13.341], [4.826, 1.755, 23.796], [10.025, 3.5, 21.828], [3.529, 0.004, 23.419], [3.215, 2.868, 18.947], [2.057, 0.004, 22.027], [7.306, 0.009, 22.031], [3.445, 6.074, 16.647], [0.941, 1.754, 22.31], [6.071, 5.356, 20.238], [0.943, 8.754, 22.312], [2.384, 8.755, 23.842], [2.384, 1.757, 23.835], [8.781, 3.504, 23.417], [0.943, 5.253, 22.31], [1.405, 3.366, 19.56], [6.902, 2.009, 15.107], [3.838, 0.014, 12.143], [6.194, 8.759, 22.319], [3.259, 7.735, 19.084], [1.348, 7.077, 19.189], [6.092, 8.691, 20.211], [4.777, 0.007, 21.836], [4.993, 7.068, 19.558], [4.936, 3.713, 19.562], [8.78, 0.007, 23.419], [7.637, 5.256, 23.846], [9.205, 2.206, 15.17], [10.078, 1.755, 23.789], [4.827, 5.256, 23.795], [2.055, 7.004, 22.028], [6.19, 1.758, 22.32], [6.276, 1.993, 20.112], [0.707, 1.567, 15.458], [3.529, 7.004, 23.42], [3.527, 3.504, 23.419], [10.293, 10.34, 19.568], [10.024, 7.003, 21.829], [4.827, 8.754, 23.792], [8.397, 3.082, 16.934], [2.384, 5.254, 23.841], [8.588, 9.187, 19.626], [1.587, 6.162, 17.362], [8.783, 7.005, 23.42], [7.637, 8.761, 23.846], [0.817, 1.602, 20.178], [0.326, 10.153, 15.813], [2.213, 9.666, 14.76], [4.776, 7.005, 21.836], [10.079, 5.253, 23.785], [4.776, 3.505, 21.837], [2.056, 3.506, 22.024], [10.079, 8.75, 23.788], [4.724, 2.822, 16.137], [0.516, 9.964, 17.771], [8.926, 4.662, 19.224], [8.917, 0.225, 15.766], [6.563, 3.958, 15.952], [9.884, 4.226, 14.999], [7.305, 7.008, 22.036], [7.008, 10.46, 19.605], [7.97, 3.017, 18.91], [8.695, 1.201, 19.333], [0.854, 8.754, 20.232], [6.232, 3.612, 18.078], [9.965, 6.991, 18.442], [8.028, 9.489, 13.916], [8.944, 5.397, 13.378], [9.976, 5.089, 17.133], [1.267, 5.299, 20.162], [7.126, 4.354, 13.997], [10.29, 9.451, 13.957], [1.406, 10.348, 12.758], [2.459, 1.994, 13.05], [7.022, 2.66, 12.589], [7.283, 7.973, 15.424], [3.157, 5.764, 11.878], [8.541, 4.131, 11.557], [0.817, 3.352, 17.729], [3.613, 8.021, 16.21], [8.329, 6.928, 19.724], [4.18, 5.364, 18.471], [2.401, 4.274, 13.177], [4.878, 2.552, 12.096], [6.508, 7.219, 18.056], [2.541, 2.531, 16.507]]}, "structure_after_r2SCAN": {"cell_angstrom": [10.5, 10.5, 29.0], "elements": "Si O Si Si Si O O O O Si O O Si O O O O O Si O O Si O O Si Si O Si O Si O O O O Si O O Si O Si O O O Si Si O Si Si Si O Si O O O Si O O O O O O O O Si O O O O O Si O O Hf O Hf O O O O O O Hf O O O Hf Hf O Hf O O Hf Hf Hf O O Hf O Hf O O Hf Hf Hf O Hf O O O Hf O O Hf Hf Hf O O O O O O Hf O O Hf O O O O O O O O O O Hf O O Hf Hf O O O O Sm Sm Sm O O O Sm O Sm O O O O O Sm O Sm O O Sm", "tags": "00001001110001000001110011011001110110111000011011000011100110111100100022121212221221212222211121112112212222112212212112211122222111111211111111111111111111111111", "positions_angstrom": [[8.664, 9.329, 6.147], [10.185, 8.838, 6.086], [7.684, 6.596, 6.0], [7.259, 2.282, 8.426], [8.948, 8.396, 11.015], [2.057, 10.131, 6.068], [5.978, 1.662, 7.633], [0.415, 4.226, 12.315], [6.152, 0.306, 17.519], [2.845, 2.398, 8.996], [9.453, 3.037, 5.154], [3.985, 9.291, 7.544], [4.941, 5.082, 6.174], [10.156, 0.021, 9.002], [10.035, 4.465, 7.403], [1.264, 8.725, 8.132], [8.048, 9.364, 7.667], [1.68, 3.224, 8.2], [7.469, 8.053, 8.467], [10.194, 2.04, 10.723], [3.632, 7.424, 9.629], [9.31, 0.791, 10.125], [6.226, 5.941, 5.657], [8.746, 0.332, 5.537], [5.278, 4.478, 9.148], [4.286, 6.736, 10.984], [8.416, 2.32, 7.311], [5.103, 9.632, 11.5], [4.152, 3.324, 9.211], [5.539, 1.998, 6.087], [4.389, 0.881, 5.816], [2.604, 4.635, 15.206], [5.011, 7.998, 11.788], [7.847, 1.412, 9.705], [3.386, 0.126, 6.858], [2.568, 1.974, 10.549], [0.261, 4.614, 9.822], [2.026, 5.938, 6.021], [8.628, 7.632, 12.38], [3.404, 9.538, 15.281], [6.724, 3.679, 9.08], [6.88, 1.986, 5.164], [7.811, 8.13, 5.399], [4.512, 8.522, 8.845], [0.859, 4.606, 8.317], [9.11, 10.081, 11.276], [3.462, 1.618, 11.906], [1.22, 8.806, 6.511], [10.112, 3.692, 11.02], [5.298, 5.543, 10.377], [9.922, 4.499, 5.774], [8.8, 5.603, 5.378], [1.813, 5.718, 7.622], [5.887, 7.891, 8.326], [6.515, 6.803, 16.174], [6.412, 10.346, 12.127], [10.234, 8.018, 10.114], [4.932, 5.23, 7.777], [3.539, 5.602, 5.555], [1.495, 9.784, 10.738], [4.855, 9.922, 14.602], [0.9, 5.006, 5.257], [4.962, 9.717, 9.88], [0.646, 9.259, 9.51], [7.697, 8.166, 10.034], [7.677, 5.642, 16.078], [4.967, 3.49, 5.863], [1.839, 7.519, 5.768], [5.266, 5.777, 15.708], [8.409, 1.913, 5.74], [7.998, 6.759, 7.615], [3.024, 1.074, 8.101], [5.912, 5.349, 22.022], [7.024, 3.599, 21.732], [5.383, 0.896, 15.837], [9.745, 0.096, 21.534], [3.372, 0.355, 16.334], [7.354, 1.85, 23.546], [8.916, 1.479, 13.174], [4.546, 1.846, 23.498], [9.744, 3.592, 21.53], [3.248, 0.096, 23.121], [3.006, 2.919, 18.653], [1.776, 0.095, 21.729], [7.026, 0.101, 21.732], [3.244, 6.127, 16.396], [0.66, 1.846, 22.011], [5.81, 5.434, 19.954], [0.662, 8.846, 22.014], [2.104, 8.847, 23.544], [2.103, 1.849, 23.537], [8.5, 3.596, 23.119], [0.662, 5.345, 22.012], [1.214, 3.447, 19.276], [6.831, 1.836, 14.742], [3.826, 0.045, 12.016], [5.913, 8.85, 22.02], [3.02, 7.842, 18.784], [1.101, 7.21, 18.883], [5.862, 8.766, 19.9], [4.496, 0.099, 21.538], [4.728, 7.156, 19.284], [4.712, 3.782, 19.264], [8.499, 0.098, 23.121], [7.356, 5.347, 23.548], [9.094, 2.111, 15.021], [9.798, 1.847, 23.49], [4.546, 5.348, 23.496], [1.774, 7.096, 21.73], [5.91, 1.849, 22.021], [6.024, 2.076, 19.818], [0.541, 1.42, 15.211], [3.248, 7.095, 23.122], [3.246, 3.596, 23.121], [10.057, 10.447, 19.307], [9.743, 7.095, 21.53], [4.546, 8.846, 23.494], [8.126, 3.068, 16.655], [2.103, 5.346, 23.542], [8.357, 9.301, 19.316], [1.377, 6.336, 17.04], [8.502, 7.096, 23.122], [7.356, 8.852, 23.547], [0.582, 1.703, 19.895], [0.188, 10.016, 15.69], [2.005, 9.696, 14.487], [4.495, 7.096, 21.537], [9.798, 5.344, 23.487], [4.495, 3.596, 21.538], [1.775, 3.598, 21.725], [9.798, 8.841, 23.49], [4.628, 2.771, 15.75], [0.458, 9.957, 17.632], [8.681, 4.724, 18.904], [8.803, 0.174, 15.739], [6.385, 3.912, 15.613], [9.712, 4.096, 14.789], [7.024, 7.1, 21.737], [6.782, 10.548, 19.312], [7.713, 3.088, 18.611], [8.462, 1.296, 19.046], [0.574, 8.828, 19.976], [5.98, 3.706, 17.779], [9.738, 7.139, 18.108], [7.833, 9.512, 13.851], [8.783, 5.357, 13.192], [9.808, 5.153, 16.851], [0.995, 5.396, 19.826], [6.932, 4.23, 13.701], [10.061, 9.25, 13.937], [0.814, 10.679, 12.648], [2.364, 1.924, 13.086], [6.934, 2.362, 12.321], [6.956, 7.992, 15.222], [3.242, 6.018, 11.93], [8.554, 3.981, 11.39], [0.591, 3.352, 17.469], [3.479, 8.033, 15.871], [8.049, 7.006, 19.433], [3.895, 5.439, 18.229], [2.552, 4.274, 12.986], [4.653, 2.672, 12.114], [6.222, 7.192, 17.76], [2.361, 2.488, 16.204]]}, "notes_on_the_results": {"known_limit": "Where our DFT code holds a lanthanide's 4f shell in the core, it uses pslibrary's PAW files with an added f projector. That projector was set by agreement with VASP, so a repeat in VASP isn't wholly independent. "}, "run_times": ["melt and quench of 2 cells with the learned potential PET-MAD, 64 runs (164 atoms): 2,172 to 5,386 s each on 4 vCPUs (AMD EPYC, Intel Xeon).", "r²SCAN relaxation in our DFT code, 128 runs (164 atoms): 154 to 1,190 s each on 16 vCPUs (AMD EPYC, Intel Xeon).", "HSE06 single point in our DFT code, 4 runs (164 atoms): 457 to 624 s each on 16 vCPUs (AMD EPYC)."]}